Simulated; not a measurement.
{"formula": "YScAl2", "space_group": "P4/mmm", "property": "plasma frequency and Fermi velocity", "method": {"name": "r²SCAN", "program": "The DFT code and BoltzTraP2 26.3.1", "known_error": "In our tests on 28 metals, its plasma frequencies missed the measured ones by 13% in the median and were mostly too high, most of all in the magnets Fe and FeSn, at 1.7 and 2.6 times the measured."}, "notes": ["BoltzTraP2 interpolated the bands from 1430 irreducible k-points. The sums over the Fermi surface are at 300 K, without spin–orbit coupling. The plasma frequency is Drude's, unscreened. All electrons are taken to have one mean free path λ, which isn't calculated. Correlations that make electrons heavier are left out."], "caution": "The crystal's structure or ground state is in some doubt; see the notes after the results.", "structure": {"cell": {"a": 4.908, "c": 3.544}, "sites": [["Y", "1a", 0, 0, 0], ["Sc", "1c", 0.5, 0.5, 0], ["Al", "2e", 0, 0.5, 0.5]], "relaxed_in": "r²SCAN", "starting_structure": "a calculated one from the Alexandria database"}, "values": {"plasma_frequency_eV": 3.65, "rms_fermi_velocity_1e5_m_per_s": 5.53, "resistivity_times_mean_free_path_1e-16_ohm_m2": 21.1, "lowest_plasma_frequency_eV": 3.63, "highest_plasma_frequency_eV": 3.68, "resistivity_times_mean_free_path_along_best_axis_1e-16_ohm_m2": 19.8, "resistivity_times_mean_free_path_along_worst_axis_1e-16_ohm_m2": 21.8}, "ground_state": {"method": "r²SCAN", "program": "dft", "energy_above_hull_meV_per_atom": 69, "magnetic_order": "none"}, "notes_on_the_results": {"notes": ["The plasma frequency is 3.63 eV in the ab plane and 3.68 along c, with a root mean square of 3.65. On their own k-mesh, these sums have 0.36 states per eV and atom at the Fermi level.", "The resistivity times λ is 21.8 × 10⁻¹⁶ Ω m² in the ab plane and 19.8 along c, with a harmonic mean of 21.1.", "The remaining notes are on the crystal's structure and ground state.", "Another structure of this formula, one from Alexandria in space group P4/mmm too but with its atoms arranged differently, lies 34 meV per atom below the crystal."]}, "run_times": {"this_property": ["r²SCAN single point with band energies, 6 runs (4 atoms, 504 k-points): from 9 s (bands at 231 k-points) to 21 s (bands at 532 k-points) on 4 vCPUs (Intel Xeon), summing to 85 s.", "r²SCAN single point with band energies (4 atoms, 504 k-points, bands at 1,430 k-points): 9 s on 16 vCPUs (Intel Xeon).", "BoltzTraP2, band interpolation and Boltzmann transport, 4 runs (4 atoms, 4 bands): from 5 s (100 irreducible k-points) to 16 s (1,430 irreducible k-points) on 4 vCPUs (Intel Xeon), summing to 34 s.", "Together these used 10 vCPU-minutes."]}}